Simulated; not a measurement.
{"subject": "Diffusion of one Sb adatom on bare TiN(100)", "series": ["Adatoms on bare TiN(100), in which the adatom changes", "Sb adatoms on bare faces of compounds and semiconductors, in which the substrate changes"], "substrate": "The cell has Ti₃₆N₃₆ and one adatom, in 8.96 × 8.96 Å at 90°, and is 21.9 Å high. The slab was cut from the bulk crystal, with 4 atomic layers. The lowest 2 are held at the bulk's places. Its lattice constants are r²SCAN+rVV10's. The clean slab was relaxed in each semilocal method, also from one random shake, which found nothing lower by over 0.02 eV.", "method": {"r²SCAN+rVV10": "Plane-wave PAW in the DFT code, with a cutoff of 510 eV (the middle of a smooth one), 4 × 4 k-points shifted off Γ, Gaussian smearing of 0.15 eV extrapolated to zero, and a dipole correction. Spin is collinear, with a free moment. Each site and saddle is converged to 0.03 eV/Å on DFT's own forces, and each saddle's DFT curvature along its path is negative or nearly zero, unless a doubt says otherwise. Forces had an SCF tolerance of 1e-6 eV an atom, which is looser than the default. Each energy had the default, and the program's search for lower electronic states.", "rev-vdW-DF2": "Converged in the same way in the same cell, with a cutoff of 510 eV. Its points began at r²SCAN+rVV10's, and it had no search of its own for other sites or paths.", "RPBE": "Converged in the same way in the same cell, with a cutoff of 510 eV. Its points began at r²SCAN+rVV10's, and it had no search of its own for other sites or paths.", "search": "The learned potential PET-MAD-S v1.6.0, corrected to this case's 12 r²SCAN+rVV10 points, proposed the structures. From 6 unlike places it found 1 site and traced 1 path between sites. Exchange with the surface's atoms isn't covered. Every energy here is DFT's, but which sites a saddle joins, and the stability of each point in other directions, rest on that corrected potential.", "left_out": "The energies have no zero-point or thermal part, and no spin–orbit coupling. The cell is neutral, and the surface has no defects but those named."}, "known_errors": ["Against 87 measured barriers on flat faces, mostly of metals, r²SCAN+rVV10's median error is 26% (0.08 eV), more often too high than too low, which misses our mark of 20%. Between cases that share an adatom or a substrate and differ by over 0.1 eV, it has the right order in 169 of 186 pairs, with a mean error of 47% of the mean difference. The measurements have errors too, and those of different laboratories sometimes differ severalfold. Only 9 of them aren't on metals (Ge(001), Si(001), TiO2(110), graphene), and there the median error is 31% (0.09 eV), or 26% in PBEsol.", "Against 26 measured adsorption energies of metal atoms, nearly all on metals, r²SCAN+rVV10's median error is 26% (0.53 eV; always guessing the measured median gives 15%), and it binds too strongly in 21. That misses our mark of 10%.", "A harder search from other starts, begun on another potential, was made for 19 random cases of this sort (4 slower ones, on the less symmetric faces above all, had not ended, and may do worse). It changed 1 of 18 barriers by over 0.03 eV (+0.12 eV), and 3 more had a value in only one of the searches. Rearranged structures are only met by chance, and it met one over 0.1 eV below the usual search's lowest in 4 of those cases. In one its lowest site was 0.1 eV (3%) lower.", "Thicker or wider slabs of this sort weren't tried with an adatom."], "meanings": "An adsorption energy is from the clean slab and the free atom, and is negative where the atom binds. A barrier for hopping is the highest saddle on the lowest route that was found from the adatom's lowest site to a copy of it, less that site's energy. A structure counts as rearranged, and not as a site, if an atom of the slab has left its place, or if the adatom lies over 2 Å below where it would touch the slab from above (by covalent radii).", "doubts": ["Some of these results are doubtful; see the notes after them."], "energies_eV": {"barrier for hopping, in the easiest direction": {"r²SCAN+rVV10": 0.818, "rev-vdW-DF2": 0.884, "RPBE": 0.692}, "adsorption energy": {"r²SCAN+rVV10": -2.676, "rev-vdW-DF2": -2.705, "RPBE": -1.85}}, "agreement_between_methods": ["The barrier for hopping spans 0.192 eV among these 3 methods, or 24% of their mean size.", "The adsorption energy spans 0.855 eV among these 3 methods, or 35% of their mean size.", "They agree on the sign of each energy that more than one of them gives."], "rates_per_second": {"about": "At 25, 100, 250 and 400 °C, for crossing one copy of that saddle from the site that its barrier counts from, by transition-state theory with no tunnelling or recrossing. Every method takes r²SCAN+rVV10's prefactors, which treat the adatom alone, on a held slab, as a quantum harmonic oscillator. The prefactors haven't been checked against measurements, and an error of 0.1 eV in a barrier changes a rate 49-fold at 25 °C and 5.6-fold at 400 °C.", "hopping, in the easiest direction": {"prefactor": "2.6e12, 2.6e12, 2.6e12, 2.6e12 (from vibrations of 1.9, 1.9 and 5.3 THz at the site, and 2.1 and 3.5 THz across the saddle)", "r²SCAN+rVV10": "3.9e-2, 2.4e1, 3.4e4, 2.0e6", "rev-vdW-DF2": "3.0e-3, 3.0e0, 8.0e3, 6.3e5", "RPBE": "5.3e0, 1.2e3, 5.6e5, 1.7e7", "fastest_over_slowest": "1.8e3, 3.9e2, 71, 27"}}, "routes_in_r²SCAN+rVV10": {"barrier for hopping, in the easiest direction": "Routes of this height span the whole plane. On the corrected potential one of them has 1 move, of 3.0 Å, and advances by (3.0, 0.0) Å."}, "sites_and_saddles_in_r²SCAN+rVV10": {"lowest site": {"nearest_neighbours_A": "1 N at 2.13, 4 Ti at 3.02", "height_over_the_clean_slab's_outermost_atom_A": 2.0, "most_displaced_atom_of_the_slab": "N, by 0.13 Å", "adatom's_Bader_charge_e": -0.26, "adatom's_Hirshfeld_moment_muB": 0.0, "change_in_the_work_function_eV": 0.74, "atoms_around_the_adatom_A": "Sb 0.00 0.00 0.00; N 0.00 0.00 -2.13; Ti -1.54 1.54 -2.10; Ti -1.54 -1.54 -2.10; Ti 1.54 -1.54 -2.10; Ti 1.54 1.54 -2.10; N -3.00 0.00 -2.03; N 0.00 3.00 -2.03; N 0.00 -3.00 -2.03; N 3.00 0.00 -2.03; Ti 0.00 0.00 -4.18"}, "saddle of the hop": {"energy_over_the_lowest_site_eV": 0.818, "nearest_neighbours_A": "2 Ti at 2.84", "height_over_the_clean_slab's_outermost_atom_A": 2.41, "most_displaced_atom_of_the_slab": "Ti, by 0.16 Å", "adatom's_Bader_charge_e": -0.54, "adatom's_Hirshfeld_moment_muB": 0.81, "cell's_moment_muB": 0.75, "change_in_the_work_function_eV": 1.39, "adatom's_rough_share_of_the_motion_along_the_path": 0.94, "atoms_around_the_adatom_A": "Sb 0.00 0.00 0.00; Ti 0.00 -1.51 -2.40; Ti 0.00 1.52 -2.40; N -1.56 0.00 -2.51; N 1.57 0.00 -2.51; N -1.49 -2.99 -2.42; N 1.49 -2.99 -2.42; N -1.49 2.99 -2.42; N 1.49 2.99 -2.42"}}, "clean_surface": {"work_function_eV": {"r²SCAN+rVV10": 2.79, "rev-vdW-DF2": 3.18, "RPBE": 2.71}, "top_layer's_d_band_centre_from_the_Fermi_level_eV": {"r²SCAN+rVV10": {"Ti": 0.83}}}, "free_atom": {"moment_muB": {"r²SCAN+rVV10": 3.0, "rev-vdW-DF2": 3.0, "RPBE": 3.0}}, "notes_on_the_results": {"doubts": ["For the saddle of the hop, the program warned in r²SCAN+rVV10 that some electron density remains in the middle of the vacuum.", "For the clean slab, the program warned in r²SCAN+rVV10 that it couldn't rule out a lower magnetic state.", "For the saddle of the hop, the program warned in r²SCAN+rVV10 that it couldn't confirm the electronic state as the lowest.", "For the lowest site and saddle of the hop, the program warned in rev-vdW-DF2 that some electron density remains in the middle of the vacuum.", "For the lowest site and saddle of the hop, the program warned in RPBE that some electron density remains in the middle of the vacuum."]}, "run_times": ["r²SCAN+rVV10 relaxation of a clean slab (72 atoms): 568 s on 16 vCPUs (AMD EPYC).", "search for sites and paths on the learned potential PET-MAD-S v1.6.0 (73 atoms): 63 s on 8 vCPUs (AMD EPYC).", "r²SCAN+rVV10 single points that steer the search in the DFT code, 2 runs (73 atoms): 176 to 177 s each on 16 vCPUs (AMD EPYC, Intel Xeon).", "search for sites and paths on the learned potential PET-MAD-S v1.6.0, corrected to the DFT points so far, 2 runs (73 atoms): 139 to 220 s each on 8 vCPUs (AMD EPYC).", "r²SCAN+rVV10 points that settle a minimum, and its search for lower states, in the DFT code (73 atoms): 1,283 s on 16 vCPUs (Intel Xeon).", "r²SCAN+rVV10 points that settle a saddle, and its search for lower states, in the DFT code (73 atoms): 2,587 s on 16 vCPUs (AMD EPYC 9755).", "r²SCAN+rVV10 single point of a clean slab, with the search for lower states, in the DFT code (72 atoms): 603 s on 16 vCPUs (AMD EPYC).", "r²SCAN+rVV10 states of a free atom in the DFT code (1 atoms): 122 s on 8 vCPUs (AMD EPYC).", "r²SCAN+rVV10 single points for the adatom's vibrations in the DFT code, 2 runs (73 atoms): 506 to 776 s each on 16 vCPUs (AMD EPYC 9755, Intel Xeon).", "rev-vdW-DF2 relaxation of a clean slab, 2 runs (72 atoms): 22 to 269 s each on 16 vCPUs (AMD EPYC).", "rev-vdW-DF2 single point of a clean slab, with the search for lower states, in the DFT code (72 atoms): 230 s on 16 vCPUs (AMD EPYC).", "rev-vdW-DF2 states of a free atom in the DFT code (1 atoms): 109 s on 8 vCPUs (Intel Xeon).", "rev-vdW-DF2 points that settle a minimum, and its search for lower states, in the DFT code (73 atoms): 434 s on 16 vCPUs (Intel Xeon 6975P-C).", "rev-vdW-DF2 points that settle a saddle, and its search for lower states, in the DFT code (73 atoms): 659 s on 16 vCPUs (Intel Xeon).", "RPBE relaxation of a clean slab, 2 runs (72 atoms): 26 to 219 s each on 16 vCPUs (AMD EPYC).", "RPBE single point of a clean slab, with the search for lower states, in the DFT code (72 atoms): 207 s on 16 vCPUs (AMD EPYC).", "RPBE states of a free atom in the DFT code (1 atoms): 24 s on 8 vCPUs (Intel Xeon).", "RPBE points that settle a minimum, and its search for lower states, in the DFT code (73 atoms): 940 s on 16 vCPUs (Intel Xeon Platinum 8488C).", "RPBE points that settle a saddle, and its search for lower states, in the DFT code (73 atoms): 566 s on 16 vCPUs (AMD EPYC 9755)."]}